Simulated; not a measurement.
{"formula": "CuO", "space_group": "I4/m", "property": "band gap and magnetic moments under pressure", "method": {"name": "r²SCAN, from cells of slightly less and more volume with the shape and atoms relaxed, at 0 K", "program": "dft", "known_error": "In our tests of r²SCAN on nine mostly stiff crystals without moments, the gap's dE/d ln V was on average 1.0 eV from the measured one and its dE/dP 7 meV per GPa, though a soft crystal's error per GPa can be many times that, and those tests say nothing of a magnet's slopes."}, "notes": ["The remaining notes are on the crystal's structure and ground state.", "r²SCAN binds monovalent Cu in oxides too weakly against divalent Cu and the metal, by about 0.1 eV for each Cu atom in our test against measurement. So it makes Cu₂O unstable against CuO and Cu, though the real one is stable.", "r²SCAN can choose the wrong magnetic order, or give one to a crystal that really has none."], "caution": "Some of these results are doubtful; see the notes after them.", "structure": {"cell": {"a": 6.839, "c": 3.862}, "sites": [["Cu", "8h", 0.0994, 0.2873, 0], ["O", "8h", 0.1755, 0.6402, 0]], "relaxed_in": "r²SCAN", "starting_structure": "a calculated one from the Alexandria database"}, "values": {"gap_slope_with_pressure_meV_per_GPa": null, "gap_slope_with_log_volume_eV": null, "least_direct_gap_slope_with_log_volume_eV": -1.13, "log_moment_slope_with_log_volume": 0.33, "hydrostatic_bulk_modulus_GPa": 86.3}, "ground_state": {"method": "r²SCAN", "program": "dft", "energy_above_hull_meV_per_atom": 86, "band_gap_eV": 0.41, "magnetic_order": "antiferromagnetic"}, "notes_on_the_results": {"notes": ["With 2% less and more volume (steps of 0.02 in ln V), and the shape and atoms relaxed, in the same magnetic order, the pressure changes by +1.79 and −1.66 GPa, which is a bulk modulus of 86.3 GPa. Each 1% of volume changes a by 0.49% and c by 0.02%.", "The r²SCAN gap changes by +11 meV when squeezed and by −20 meV when stretched. Those make no single slope. The squeezed side alone gives a dE/d ln V of −0.56 eV and the stretched side −1.02, and neither counts as a result.", "The least direct gap changes by +22 meV when squeezed and by −23 meV when stretched, so its dE/d ln V is −1.13 eV and its dE/dP is 13.1 meV per GPa.", "The integral of the spin density's size, which is 0.40 μB per atom, changes by −0.66% when squeezed and by +0.64% when stretched, so d ln m/d ln V is 0.33.", "The remaining notes are on the crystal's structure and ground state.", "The crystal lies 86 meV per atom above another structure of this formula, one from the Materials Project in space group C2/c. That structure was calculated in its measured magnetic order, which our search of orders doesn't reach.", "A non-collinear magnetic order, of which none was calculated, is likely to be lower.", "In its magnetic order, a distortion strains the crystal by up to 0.3% and shifts atoms by up to 0.02 Å, which is averaged out in the structure that is given.", "Without a U, the gap in r²SCAN of a compound with moments on an open d shell can be several times too narrow."]}, "run_times": {"this_property": ["r²SCAN relaxation in a fixed cell, 9 runs (16 atoms, 245 k-points, spin-polarised): from 21 s (3 steps) to 59 s (5 steps) on 16 vCPUs (AMD EPYC), summing to 6.1 min.", "r²SCAN single point with band energies, 3 runs (16 atoms, 245 k-points, bands at 110 k-points, spin-polarised): 26 to 32 s each on 16 vCPUs (AMD EPYC), summing to 89 s.", "Together these used 2.0 vCPU-hours."]}}